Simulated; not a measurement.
{"formula": "K5CuAs2", "space_group": "P6_3/mmc", "property": "band gap", "method": {"name": "HSE06, without phonons or spin–orbit coupling, but for the values that name the coupling", "program": "dft", "known_error": "In our tests on 80 compounds of Cu or Ag, HSE06 missed the measured gap by 0.35 eV on average, and was usually too narrow."}, "structure": {"cell": {"a": 5.686, "c": 18.625}, "sites": [["K", "2c", "1/3", "2/3", 0.25], ["K", "4e", 0, 0, 0.1472], ["K", "4f", "1/3", "2/3", 0.05], ["Cu", "2d", "1/3", "2/3", 0.75], ["As", "4f", "1/3", "2/3", 0.6266]], "relaxed_in": "r²SCAN+rVV10", "starting_structure": "a calculated one from the Materials Project"}, "values": {"band_gap_eV": 1.0, "gap_type": "indirect", "valence_top_at": "M", "conduction_bottom_at": "Γ", "least_direct_gap_eV": 1.05, "least_direct_gap_at": "Γ", "band_gap_with_spin_orbit_eV": 1.0}, "ground_state": {"method": "r²SCAN+rVV10", "program": "dft", "energy_above_hull_meV_per_atom": 0, "band_gap_eV": 0.62, "magnetic_order": "none"}, "notes_on_the_results": {"notes": ["Spin–orbit coupling doesn't change the gap in r²SCAN on this structure, and so is taken not to change HSE06's.", "In r²SCAN the coupling makes the gap direct."]}, "run_times": {"this_property": ["HSE06 single point with band energies (16 atoms, 50 k-points, bands at 4 k-points): 27 s on 32 vCPUs (AMD EPYC).", "r²SCAN single point, 2 runs (16 atoms): 14 s (32 k-points) and 20 s (98 k-points) on 4 vCPUs (AMD EPYC).", "r²SCAN single point with band energies (16 atoms, 72 k-points, bands at 47 k-points): 13 s on 16 vCPUs (AMD EPYC).", "r²SCAN single point with band energies (16 atoms, 72 k-points, bands at 8 k-points): 18 s on 4 vCPUs (AMD EPYC).", "r²SCAN+SOC single point with band energies (16 atoms, 50 k-points, with a search for the band edges over many further k-points): 25 s on 16 vCPUs (AMD EPYC).", "Together these used 28 vCPU-minutes.", "Of these, the runs added for a study of the band edges with spin–orbit coupling (methods run: r²SCAN, r²SCAN+SOC) used 14 vCPU-minutes.", "A calculation may also rest on runs that weren't added for it."]}}